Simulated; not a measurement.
{"formula": "BiMgInBr6", "space_group": "P-31c", "property": "refractive index and optical absorption", "method": {"name": "r²SCAN with spin–orbit coupling, by independent particles, with the shift that would give HSE06's gap without the coupling, and without excitons, local fields or phonons", "program": "dft", "known_error": "In our tests it missed 15 measured gaps of compounds of Tl, Pb or Bi by 0.4 eV on average, mostly too low, and eight refractive indices were 4% too high."}, "notes": ["Each transition is smeared by 0.1 eV, which limits how well an onset is placed.", "The remaining notes are on the crystal's structure and ground state.", "Without spin–orbit coupling, the gap in r²SCAN+rVV10 of a compound of Pb, Bi or Po can be far wider than the real one, as it is in PbTe and Bi₂Te₃.", "With spin–orbit coupling a gap in r²SCAN+rVV10 is usually too narrow, so it needn't be nearer the real one than the gap without."], "values": {"refractive_index_at_long_wavelengths": 2.2, "electronic_permittivity": 4.85, "refractive_index_at_589_nm": 2.58, "refractive_index_at_589_nm_by_polarisation": {"across c": 2.59, "along c": 2.55}, "birefringence_at_long_wavelengths": 0.028, "birefringence_at_589_nm": 0.037, "abbe_number": null, "onset_of_direct_absorption_at_1_per_μm_eV": 2.15, "onset_above_band_gap_eV": 0.04, "onset_of_direct_absorption_at_10_per_μm_eV": 2.36, "direct_absorption_at_589_nm_per_μm": 0, "efficiency_of_an_ideal_solar_cell_0.5_μm_thick_by_direct_absorption_percent": 18.1}, "structure": {"cell": {"a": 7.153, "c": 13.812}, "sites": [["Bi", "2c", "1/3", "2/3", 0.25], ["Mg", "2d", "2/3", "1/3", 0.25], ["In", "2b", 0, 0, 0], ["Br", "12i", 0.0198, 0.3786, 0.6343]], "relaxed_in": "r²SCAN+rVV10", "starting_structure": "a calculated one from the Alexandria database"}, "ground_state": {"method": "r²SCAN+rVV10", "program": "dft", "energy_above_hull_meV_per_atom": 68, "magnetic_order": "none"}, "notes_on_the_results": {"notes": ["Every transition is moved up by 0.38 eV, which without the coupling would make the least direct gap 3.12 eV, as in HSE06. The coupling narrows r²SCAN's least direct gap by 0.98 eV, to 1.77 eV, which the shift makes 2.15 eV. It narrows r²SCAN's band gap by 0.93 eV, and the same change turns the 3.04 eV in HSE06 into 2.11 eV.", "Up to 9 eV, the mean ε₂, smoothed by 0.1 eV, has peaks of 2.7 at 2.5 eV, 4.8 at 4.2 eV and 5.8 at 5.3 eV.", "The mean index rises by 0.0254 from 656 to 486 nm, for an Abbe number of 62.3, which doesn't count, since the crystal absorbs at or near those wavelengths.", "Sunlight (AM1.5G) offers 12.3 mA/cm² above the band gap of 2.11 eV, of which a film 500 nm thick on a mirror, with no reflection at its front, absorbs 10.9. With only the radiative loss of a perfect absorber with that gap, a film's efficiency would be 18.1%.", "Without the coupling, by the same functional and shift, absorption would reach 1 per μm at 3.12 eV, which is 0.08 eV above its band gap of 3.04 eV; the index at 589 nm would be 2.27; the Abbe number would be 9.8; a film's efficiency would be 3.1%."]}, "run_times": {"this_property": ["r²SCAN single point, 2 runs (18 atoms): 17 s (32 k-points) and 27 s (75 k-points) on 4 vCPUs (Intel Xeon).", "r²SCAN single point with band energies, 4 runs (18 atoms, 32 k-points): from 12 s (bands at 21 k-points) to 18 s (bands at 28 k-points) on 16 vCPUs (Intel Xeon), summing to 59 s.", "HSE06 single point with band energies (18 atoms, 32 k-points, bands at 4 k-points): 49 s on 32 vCPUs (Intel Xeon).", "r²SCAN+SOC single point with band energies (18 atoms, 32 k-points, with a search for the band edges over many further k-points): 21 s on 16 vCPUs (Intel Xeon).", "r²SCAN+SOC single point with independent-particle optics (18 atoms, 48 k-points, 1,296-point k-mesh for the optics, 370 bands): 14 min on 16 vCPUs (Intel Xeon).", "r²SCAN single point with independent-particle optics (18 atoms, 48 k-points, 1,296-point k-mesh for the optics, 185 bands): 89 s on 16 vCPUs (Intel Xeon).", "r²SCAN single point with independent-particle optics (18 atoms, 32 k-points, 185 bands, k·p interpolation between the k-points): 2.0 min on 4 vCPUs (Intel Xeon).", "Together these used 5.2 vCPU-hours."]}}